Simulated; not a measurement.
{"material": "amorphous SiO₂/largely crystalline HfO₂ with an oxide layer of 50% La and 50% Th", "family": "dipole layers between amorphous silica and largely crystalline hafnia", "design": {"dopant": "Th", "codopant": "La", "share": 50}, "added_cations_1e14_per_cm2": {"La": 3.63, "Th": 3.63}, "method": "Learned potentials made this structure. NEP89 quenched the two films, and PET-MAD relaxed them, and then, with every mass set to 25 u, melted the middle of the stack at 5000 K, held it at 3200 K for 4.5 ps, cooled it to 1400 K in 9 ps and then to 100 K, and relaxed it. r²SCAN at 500 eV (PAW, Γ point, dipole correction) then relaxed it for up to 12 steps, towards 0.12 eV/Å. Atoms tagged 0 stayed where the potentials put them, and those tagged 2 moved as one body. The undoped stacks' and crystalline oxides' values were calculated beforehand in the DFT code, with the same PAW files. A threshold shift is the vacuum step of a blank, which is the same stack with a layer of HfO₂, less this stack's.", "check_against_measurements": "This method missed its check: for six elements, differences between mean shifts were 0.32 V off, where 0.25 was allowed and predicting no change gives 0.44. That supports a large change's direction, and not its size. The other quantities are unchecked. No measured shift was compared for Th.", "limits": "There is no silicon channel, gate metal or fixed charge, and the layer was put at the interface by hand. The potentials have no explicit long-range electrostatics. PET-MAD's energies favour large dipoles more than r²SCAN's do, so it probably exaggerates differences between layers. The slab's free faces can set its gap. The melt's height is fixed by an assumed volume for each oxide, which the added thickness mostly repeats.", "note": "This is one small glass. Its step scatters from glass to glass by 0.6 to 1.2 V, depending on the layer, so only the mean of many is a prediction. A state's shares are as the DFT code divides it among the atoms, and another division would give other shares.", "zero_of_the_shifts": "The blank only adds HfO₂ to HfO₂, which should shift nothing, yet its vacuum step lies 0.26 ± 0.05 V from that of the stack with no layer, for an unknown cause. So the zero of these shifts is unsure by about that much, and those from the blank were mostly more negative than the measured ones.", "threshold_shift_of_all_cells_V": {"mean": -0.472, "standard_error": 0.069, "cells": 128, "mean_from_the_stack_with_no_layer": -0.207}, "r2SCAN": {"vacuum_step_hafnia_less_silica_eV": -1.649, "slab_gap_eV": 4.209, "highest_filled_state_shares": {"Si": 0.03, "O": 0.95, "Hf": 0.0, "Th": 0.0, "La": 0.01}, "lowest_empty_state_shares": {"Si": 0.0, "O": 0.41, "Hf": 0.53, "Th": 0.04, "La": 0.02}, "threshold_shift_V": -0.656, "largest_force_left_eV_per_angstrom": 0.096, "dopants": {"La": {"effective_coordination_number": 4.55, "oxygen_bond_angstrom": 2.353, "share_of_its_oxygens_on_Si": 0.75, "share_of_its_oxygens_on_Hf": 0.35}, "Th": {"effective_coordination_number": 6.66, "oxygen_bond_angstrom": 2.412, "share_of_its_oxygens_on_Si": 0.38, "share_of_its_oxygens_on_Hf": 0.62}}, "Si_O_Si_bridges": 40, "oxygens_on_one_Si": 16, "O_O_bonds": 0}, "structure_from_the_learned_potentials": {"cell_angstrom": [10.5, 10.5, 30.0], "elements": "Si O Si Si Si O O Si O O Si O O O O O Si O Si O O O O Si O Si Si O O O O Si O O O Si Si Si O O O Si Si Si Si O Si O O O O O O Si O O Si O O O O O O O O O Si O O Si O O Hf Hf O O O O Hf O Hf O O O O O O O Hf O O O O Hf Hf O O O Hf Hf O O Hf Hf O O O Hf O O O O O O O Hf Hf O Hf O O O O O O O O Hf O Hf O Hf Hf O O Hf O Hf O Hf O Hf Hf O Th O O Th O O La O O La O La O Th O O La O O O O Th", "tags": "0001010000011000011101010110001101000011101101101010110000110100111010112122212111221112112122221221222122112211222122111122111212112112212211111111111111111111111111", "positions_angstrom": [[4.517, 4.554, 6.404], [3.075, 4.313, 7.097], [4.161, 9.939, 6.421], [9.676, 6.17, 14.213], [8.043, 7.101, 6.486], [4.084, 0.772, 10.499], [4.951, 3.144, 5.747], [3.866, 0.668, 8.902], [1.1, 3.578, 8.764], [8.564, 9.489, 8.852], [5.426, 1.963, 6.764], [7.209, 1.603, 12.31], [9.556, 5.626, 12.642], [9.339, 2.092, 8.492], [1.422, 2.11, 6.656], [8.844, 5.83, 5.89], [1.598, 0.598, 7.237], [1.135, 9.543, 13.485], [7.283, 3.131, 12.84], [4.341, 9.053, 16.862], [9.036, 8.365, 6.548], [6.541, 6.703, 12.574], [6.899, 2.22, 7.33], [4.281, 7.943, 15.664], [2.257, 0.732, 8.716], [5.971, 5.521, 11.493], [8.081, 0.416, 13.053], [7.51, 6.721, 7.984], [4.508, 1.939, 8.118], [8.569, 0.456, 6.595], [1.57, 0.618, 11.491], [0.393, 10.193, 12.181], [5.689, 4.797, 7.511], [0.983, 3.822, 12.453], [2.621, 10.382, 6.202], [6.006, 6.187, 8.283], [9.541, 4.578, 6.606], [8.461, 1.982, 7.111], [3.043, 8.405, 14.749], [6.102, 6.146, 9.941], [7.544, 9.507, 12.53], [9.264, 9.726, 7.385], [6.874, 7.166, 14.13], [3.15, 0.811, 11.843], [1.624, 3.633, 7.211], [9.251, 5.229, 15.517], [2.614, 8.893, 13.263], [5.227, 0.574, 5.949], [6.98, 4.246, 11.689], [0.638, 4.596, 6.346], [3.365, 2.186, 12.689], [5.017, 7.252, 7.562], [3.627, 10.106, 12.819], [3.02, 2.617, 14.224], [9.304, 4.631, 8.239], [4.519, 5.859, 5.413], [5.155, 7.275, 5.936], [0.322, 10.137, 7.43], [7.261, 2.592, 20.809], [8.931, 3.256, 13.223], [6.736, 7.377, 5.552], [3.957, 1.808, 15.341], [4.384, 8.617, 5.514], [4.37, 9.854, 8.06], [0.509, 3.611, 17.091], [9.62, 3.702, 10.656], [9.96, 4.06, 12.205], [8.979, 3.137, 6.089], [10.305, 9.044, 11.239], [10.008, 3.449, 9.124], [1.499, 2.273, 14.77], [7.966, 0.705, 14.694], [3.735, 2.894, 23.067], [1.951, 6.622, 20.398], [8.978, 1.483, 22.582], [3.737, 1.522, 24.541], [1.987, 4.012, 22.765], [3.352, 3.802, 17.238], [0.236, 2.897, 23.062], [5.668, 0.008, 18.647], [3.584, 3.803, 19.226], [3.921, 5.413, 20.333], [5.483, 1.483, 22.581], [3.732, 6.781, 24.512], [3.736, 2.579, 20.924], [0.247, 7.822, 20.695], [3.827, 0.066, 20.511], [1.99, 9.268, 22.753], [7.205, 9.095, 19.235], [5.44, 2.936, 18.971], [7.235, 4.342, 24.586], [5.696, 8.25, 14.714], [3.732, 4.339, 24.587], [0.238, 8.152, 23.033], [5.483, 5.49, 24.151], [8.984, 4.009, 22.77], [8.543, 7.422, 14.232], [3.741, 9.578, 24.571], [8.988, 0.227, 24.159], [8.216, 6.574, 17.009], [5.483, 4.01, 22.775], [0.237, 4.342, 24.58], [7.238, 8.148, 23.037], [5.575, 6.546, 20.531], [0.234, 6.782, 24.505], [5.481, 6.737, 22.559], [6.764, 5.358, 17.773], [8.999, 6.386, 20.462], [5.492, 9.266, 22.756], [1.987, 6.741, 22.555], [0.296, 0.054, 20.397], [9.136, 5.097, 18.698], [7.232, 1.524, 24.543], [0.239, 9.579, 24.571], [0.237, 1.523, 24.532], [8.99, 1.146, 20.46], [3.739, 8.149, 23.035], [7.232, 6.782, 24.514], [7.415, 3.752, 18.892], [3.673, 7.904, 20.884], [1.94, 2.524, 19.095], [0.24, 2.557, 20.968], [8.979, 6.738, 22.556], [7.242, 9.579, 24.576], [0.212, 5.29, 20.75], [7.387, 8.546, 17.036], [9.117, 2.544, 19.002], [1.987, 5.49, 24.144], [1.845, 5.176, 18.876], [7.232, 2.896, 23.068], [7.176, 0.062, 20.739], [5.558, 1.32, 20.405], [8.985, 5.49, 24.146], [7.487, 2.777, 16.96], [7.263, 7.858, 20.954], [5.49, 0.228, 24.16], [1.991, 1.485, 22.58], [0.214, 3.836, 19.294], [8.987, 9.267, 22.754], [1.99, 0.228, 24.157], [6.764, 6.111, 15.344], [2.013, 1.08, 20.518], [3.847, 9.11, 19.022], [3.905, 6.452, 16.157], [2.094, 1.645, 16.848], [2.222, 7.824, 18.738], [8.695, 7.623, 18.9], [0.168, 9.125, 18.443], [2.239, 10.444, 18.524], [10.438, 7.184, 17.073], [2.468, 5.522, 12.565], [4.492, 5.113, 11.759], [3.266, 4.221, 14.449], [8.319, 8.337, 10.709], [7.169, 5.297, 20.439], [6.279, 10.389, 16.187], [5.498, 7.853, 19.044], [1.606, 5.669, 16.518], [0.78, 6.34, 14.449], [6.551, 3.362, 14.22], [5.374, 4.263, 15.927], [2.652, 7.719, 12.21], [8.777, 10.326, 18.818], [10.498, 0.814, 16.744], [9.674, 0.638, 12.716], [9.294, 2.493, 15.737]]}, "structure_after_r2SCAN": {"cell_angstrom": [10.5, 10.5, 30.0], "elements": "Si O Si Si Si O O Si O O Si O O O O O Si O Si O O O O Si O Si Si O O O O Si O O O Si Si Si O O O Si Si Si Si O Si O O O O O O Si O O Si O O O O O O O O O Si O O Si O O Hf Hf O O O O Hf O Hf O O O O O O O Hf O O O O Hf Hf O O O Hf Hf O O Hf Hf O O O Hf O O O O O O O Hf Hf O Hf O O O O O O O O Hf O Hf O Hf Hf O O Hf O Hf O Hf O Hf Hf O Th O O Th O O La O O La O La O Th O O La O O O O Th", "tags": "0001010000011000011101010110001101000011101101101010110000110100111010112122212111221112112122221221222122112211222122111122111212112112212211111111111111111111111111", "positions_angstrom": [[4.517, 4.554, 6.404], [3.075, 4.313, 7.097], [4.161, 9.939, 6.421], [9.854, 6.072, 14.042], [8.043, 7.101, 6.486], [4.156, 0.663, 10.472], [4.951, 3.144, 5.747], [3.866, 0.668, 8.902], [1.1, 3.578, 8.764], [8.564, 9.489, 8.852], [5.426, 1.963, 6.764], [7.347, 1.413, 12.001], [9.59, 5.542, 12.499], [9.339, 2.092, 8.492], [1.422, 2.11, 6.656], [8.844, 5.83, 5.89], [1.598, 0.598, 7.237], [1.212, 9.317, 13.386], [7.255, 2.929, 12.554], [4.44, 8.821, 16.531], [9.036, 8.365, 6.548], [6.803, 6.525, 12.4], [6.899, 2.22, 7.33], [4.432, 7.658, 15.392], [2.257, 0.732, 8.716], [6.046, 5.393, 11.421], [8.171, 0.248, 12.819], [7.51, 6.721, 7.984], [4.508, 1.939, 8.118], [8.569, 0.456, 6.595], [1.625, 0.351, 11.358], [0.457, 9.94, 12.064], [5.689, 4.797, 7.511], [0.955, 3.711, 12.468], [2.621, 10.382, 6.202], [6.006, 6.187, 8.283], [9.541, 4.578, 6.606], [8.461, 1.982, 7.111], [3.206, 7.98, 14.404], [6.055, 6.097, 9.91], [7.62, 9.32, 12.385], [9.264, 9.726, 7.385], [7.074, 6.931, 13.97], [3.163, 0.681, 11.76], [1.624, 3.633, 7.211], [9.513, 5.007, 15.264], [2.702, 8.723, 13.052], [5.227, 0.574, 5.949], [6.991, 4.061, 11.4], [0.638, 4.596, 6.346], [3.255, 2.153, 12.435], [5.017, 7.252, 7.562], [3.665, 10.032, 12.8], [2.872, 2.56, 13.957], [9.304, 4.631, 8.239], [4.519, 5.859, 5.413], [5.155, 7.275, 5.936], [0.322, 10.137, 7.43], [7.457, 2.2, 20.454], [8.853, 3.148, 13.105], [6.736, 7.377, 5.552], [3.9, 1.741, 14.974], [4.384, 8.617, 5.514], [4.37, 9.854, 8.06], [0.711, 3.274, 16.795], [9.611, 3.651, 10.632], [9.946, 3.959, 12.172], [8.979, 3.137, 6.089], [10.352, 8.771, 11.165], [10.008, 3.449, 9.124], [1.418, 2.012, 14.521], [8.056, 0.558, 14.447], [3.933, 2.47, 22.711], [2.142, 6.26, 20.044], [9.176, 1.059, 22.225], [3.935, 1.098, 24.185], [2.186, 3.588, 22.408], [3.544, 3.488, 16.954], [0.434, 2.473, 22.706], [5.86, -0.333, 18.333], [3.771, 3.436, 18.924], [4.134, 5.042, 20.004], [5.682, 1.059, 22.225], [3.931, 6.358, 24.156], [3.928, 2.179, 20.583], [0.443, 7.424, 20.379], [4.017, -0.325, 20.189], [2.188, 8.845, 22.397], [7.388, 8.731, 18.939], [5.626, 2.573, 18.632], [7.434, 3.918, 24.229], [5.859, 7.965, 14.503], [3.93, 3.916, 24.231], [0.436, 7.728, 22.677], [5.682, 5.066, 23.795], [9.182, 3.585, 22.414], [8.708, 7.291, 14.172], [3.939, 9.154, 24.215], [9.186, -0.197, 23.803], [8.416, 6.228, 16.755], [5.681, 3.586, 22.419], [0.436, 3.918, 24.224], [7.436, 7.724, 22.681], [5.802, 6.145, 20.154], [0.433, 6.358, 24.149], [5.679, 6.313, 22.203], [6.905, 5.077, 17.552], [9.211, 6.007, 20.124], [5.691, 8.842, 22.4], [2.186, 6.318, 22.199], [0.464, -0.332, 20.038], [9.329, 4.755, 18.346], [7.431, 1.1, 24.186], [0.438, 9.156, 24.215], [0.435, 1.099, 24.176], [9.173, 0.774, 20.096], [3.938, 7.725, 22.678], [7.431, 6.358, 24.157], [7.59, 3.401, 18.558], [3.852, 7.519, 20.533], [2.134, 2.152, 18.762], [0.431, 2.157, 20.61], [9.178, 6.314, 22.2], [7.44, 9.155, 24.22], [0.397, 4.889, 20.421], [7.576, 8.204, 16.752], [9.298, 2.191, 18.638], [2.185, 5.066, 23.788], [2.038, 4.806, 18.567], [7.431, 2.472, 22.712], [7.363, -0.323, 20.43], [5.742, 0.937, 20.059], [9.183, 5.066, 23.79], [7.665, 2.592, 16.591], [7.451, 7.462, 20.614], [5.688, -0.196, 23.804], [2.189, 1.062, 22.223], [0.405, 3.465, 18.952], [9.186, 8.843, 22.398], [2.189, -0.196, 23.801], [6.977, 5.78, 15.078], [2.189, 0.682, 20.164], [4.013, 8.735, 18.702], [4.12, 6.184, 15.953], [2.289, 1.293, 16.536], [2.4, 7.458, 18.38], [8.892, 7.29, 18.598], [0.336, 8.792, 18.049], [2.419, 10.087, 18.208], [10.622, 6.9, 16.776], [2.44, 5.502, 12.266], [4.593, 5.096, 11.907], [3.003, 4.156, 14.301], [8.347, 8.135, 10.568], [7.397, 4.904, 20.14], [6.531, 10.036, 15.947], [5.684, 7.515, 18.709], [1.826, 5.352, 16.197], [0.947, 6.294, 14.177], [6.286, 3.101, 13.777], [5.517, 3.971, 15.675], [2.7, 7.7, 11.847], [8.928, 9.988, 18.464], [10.743, 0.437, 16.474], [9.774, 0.454, 12.55], [9.559, 2.197, 15.465]]}, "run_times": ["melt and quench of 2 cells with the learned potential PET-MAD, 64 runs (166 atoms): 2,621 to 6,286 s each on 4 vCPUs (AMD EPYC, Intel Xeon).", "r²SCAN relaxation, 128 runs (166 atoms): 142 to 2,035 s each on 16 vCPUs (AMD EPYC, Intel Xeon).", "HSE06 single point, 4 runs (166 atoms): 445 to 639 s each on 16 vCPUs (AMD EPYC)."]}